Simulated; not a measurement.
{"formula": "BaCo3V2O8(OH)2", "space_group": "R-3m", "property": "a calculation that gave no result", "of": {"calculation": "magnetocrystalline anisotropy", "settings": {"functional": "r2SCAN", "self-consistent": false}}, "method": {"name": "magnetocrystalline anisotropy, for the crystal as relaxed in r²SCAN+U (U = 2.3 eV on Co and 1 eV on V)", "program": "dft"}, "notes": ["The remaining notes are on the crystal's structure and ground state.", "In our tests on oxides, the gap in r²SCAN with a U missed measured ones by 0.5 eV on average, and was about as often too wide as too narrow.", "r²SCAN+U can choose the wrong magnetic order, or give one to a crystal that really has none."], "structure": {"cell": {"a": 5.911, "c": 21.1}, "sites": [["Ba", "3a", 0, 0, 0], ["Co", "9d", 0.5, 0, 0.5], ["V", "6c", 0, 0, 0.4134], ["O", "6c", 0, 0, 0.2126], ["O", "6c", 0, 0, 0.3345], ["O", "18h", 0.162, 0.838, 0.5612], ["H", "6c", 0, 0, 0.2596]], "relaxed_in": "r²SCAN+U (U = 2.3 eV on Co and 1 eV on V)", "starting_structure": "a measured one from the Crystallography Open Database"}, "ground_state": {"method": "r²SCAN+U", "program": "dft", "energy_above_hull_meV_per_atom": 0, "magnetic_order": "antiferromagnetic"}, "notes_on_the_results": {"notes": ["The anisotropy is not settled, since the spins' response to spin–orbit coupling comes out unstable. An unstable response may be the method's fault, or the calculated collinear order may be no minimum."]}, "run_times": {"this_calculation": ["r²SCAN single point with force-theorem magnetic anisotropy, stopped by an error, 3 runs (36 atoms, 24 k-points, spin-polarised): 4.7 to 7.3 min each on 16 vCPUs (AMD EPYC), summing to 18 min."]}}